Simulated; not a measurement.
{"material": "amorphous Si₂N₂O", "defect": "W in place of Si", "method": "These results are calculated by density functional theory, in the hybrid HSE06 unless a key names another functional. The film is modelled by 6 periodic cells, with no surface, which were chosen from 32 for a low energy, a wide gap and few dangling bonds. First the learned potential PET-MAD-S 1.6 quenched 1 from the melt at about 60 K/ps, with springs to keep hot anions from pairing; learned NEP potentials quenched 5 from the melt at about 4 K/ps and a chosen density, with springs against gas molecules, and the learned PET-MAD-S 1.6 annealed those. r²SCAN then aged each by keeping whichever of over 100 local disturbances lowered it, and r²SCAN+rVV10 relaxed it to zero stress. Plain r²SCAN then relaxed its atoms once more. Each site is a random Si atom of a cell. The film only relaxes about the defect, and isn't melted or annealed with it, so an impurity that was there during growth may be bonded otherwise. Our plane-wave PAW DFT code relaxed each charge at fixed volume and spin, first in r²SCAN (500 eV) from distorted starts and from the neighbouring charges' structures, and then in HSE06 (450 eV) from the best of those, at the k-point (¼, ¼, ¼), with Γ too for the band edges. Spin–orbit coupling and zero-point motion are left out. Charged cells have Kumagai and Oba's correction, and vertical levels that of Gake et al., both in our own code, with the film's dielectric constants from perturbation theory in r²SCAN, at Γ in one to three of its cells.", "known_error": "In our tests, mostly on vacancies, H and main-group guests in oxides and nitrides, a site's thermodynamic level in HSE06 moved by 0.05 eV in VASP at the same structures (root mean square), by 0.2 in a cell four times as large, and by 0.2 with 60% more starts, which moved a mean of six sites by 0.1. Most hardly moved, and a few by 1 eV or more. Those starts moved HSE06's vertical levels by 0.4 eV, and formation energies in both HSE06 and r²SCAN by 0.2, apart from two sites in Si₃N₄. Where we compared them, HSE06's gaps of such cells lay from about 1.5 eV under measured ones (SiO₂ and AlN) to about 1 over (Nb₂O₅), so whether a level near an edge is in a real film's gap isn't settled.", "check_against_measurements": "We found no measured level of an identified defect in an amorphous nitride. In HSE06, eleven vertical levels in amorphous oxides were 0.9 eV from measured absorption, photoemission and detrapping energies (root mean square), which misses our bar of 0.6, though an absorption also has the attraction that these leave out. The error in a change was 1.2 eV, against 2.1 for predicting none. HSE06's thermodynamic levels in two silicate glasses failed against redox potentials in melts: under 80% of pairs were in order, and changes were worse than predicting none. A melt compensates each charge and these cells don't, and the errors follow the defect's charge, by about 1 eV for each unit.", "definitions": "A level is the Fermi level at which two relaxed charges are equal in energy, whatever barrier lies between them. A vertical level keeps the atoms of its first charge, and has no attraction between electron and hole. Each method's edges are its own highest filled and lowest empty levels of the same cell with nothing added. They can be tail states, and they and the film's own traps can lie on the miscoordinated atoms that a fast quench leaves. U is the level at which a charge gains an electron less that at which it loses one. It is given only at sites where every carrier is on or beside the defect, and the spin on the W changes in both steps with no bond between anions made or broken, so its mean needn't be the difference of the mean levels. A carrier counts as spread if under about half of it lies in a sphere of 15 atoms' volume. So small a cell can't hold a shallow, hydrogen-like state. A state with no unpaired electron is spin-restricted. Each method has its own state of each charge, which is the lowest that it found, except that one with a spread carrier has to be 0.7 eV lower to count, and one with a carrier trapped elsewhere 0.5 eV. Charges that weren't tried can be lower, as the film itself can trap further carriers. A bond is any contact within 0.45 Å of the covalent radii's sum that no third atom bridges at over 80°. Formation energies have the Fermi level at the method's own valence edge, and exchange atoms with bcc W and Si. They leave out what the glass itself gained, where undoing the defect shows a gain. If the W held all the change, its formal valence would be the charge plus 4. An atom's spin or share is that in its Voronoi cell.", "charges_tried": ["+2", "+1", "0", "−1"], "site": "4 of 6", "place_angstrom": [4.92, 8.69, 10.79], "bonds_of_the_Si_that_was_there_in_r2scan": "O at 1.66, N at 1.73, N at 1.73, N at 1.75 Å", "the_host_cells_atoms_by_number_of_bonds_in_r2scan": {"N": {"2": 1, "3": 42, "4": 1}, "O": {"2": 21, "3": 1}, "Si": {"4": 43, "5": 1}}, "structure_before_relaxing_made_from_the_r2scan_host": {"lattice_angstrom": [[10.914, -0.054, 0.13], [-0.053, 10.966, 0.241], [0.13, 0.241, 10.804]], "positions_angstrom": {"N1": [7.07, 7.89, 7.65], "N2": [8.35, 8.56, 3.06], "N3": [9.15, 5.31, 3.82], "N4": [4.66, 2.95, 1.29], "N5": [0.16, 7.31, 9.92], "N6": [0.18, 7.77, 3.77], "N7": [9.4, 1.36, 2.13], "N8": [4.72, 7.59, 9.45], "N9": [7.15, 4.11, 5.3], "N10": [1.96, 6.48, 0.44], "N11": [10.13, 6.5, 1.86], "N12": [2.48, 6.41, 8.42], "N13": [0.32, 10.53, 9.38], "N14": [7.04, 9.57, 5.29], "N15": [10.69, 0.41, 7.08], "N16": [4.58, 2.88, 9.33], "N17": [0.65, 8.8, 1.21], "N18": [1.11, 5.06, 3.79], "N19": [4.57, 0.67, 7.57], "N20": [6.7, 1.43, 5.86], "N21": [6.26, 9.37, 9.93], "N22": [10.74, 10.15, 3.73], "N23": [9.74, 8.45, 8.15], "N24": [2.72, 9.41, 2.91], "N25": [6.81, 4.29, 10.28], "N26": [9.08, 0.67, 4.9], "N27": [0.22, 2.04, 4.36], "N28": [8.83, 8.58, 10.92], "N29": [4.14, 2.86, 6.56], "N30": [2.09, 1.67, 8.58], "N31": [4.63, 4.91, 4.65], "N32": [6.81, 4.12, 2.55], "N33": [9.22, 5.74, 6.67], "N34": [9.28, 2.9, 6.58], "N35": [4.42, 7.42, 1.33], "N36": [1.86, 0.17, 0.3], "N37": [9.03, 4.03, 0.93], "N38": [4.16, 11.0, 5.42], "N39": [3.83, 0.69, 2.48], "N40": [4.1, 5.25, 10.42], "N41": [7.07, 0.14, 3.15], "N42": [5.15, 9.08, 3.41], "N43": [2.75, 3.19, 3.56], "N44": [4.99, 5.14, 7.8], "O45": [4.12, 9.87, 0.55], "O46": [9.26, 8.27, 5.68], "O47": [2.71, 5.19, 6.16], "O48": [7.08, 1.91, 0.96], "O49": [8.5, 10.62, 9.13], "O50": [2.2, 10.32, 7.25], "O51": [0.53, 4.55, 7.42], "O52": [0.39, 3.21, 2.02], "O53": [0.66, 7.03, 6.59], "O54": [3.16, 6.91, 3.8], "O55": [2.4, 3.08, 10.89], "O56": [7.64, 10.5, 0.95], "O57": [7.62, 6.35, 1.67], "O58": [9.33, 3.99, 8.99], "O59": [6.92, 3.19, 7.84], "O60": [5.27, 2.46, 3.88], "O61": [7.24, 6.82, 5.12], "O62": [8.61, 6.26, 9.69], "O63": [4.64, 9.01, 7.33], "O64": [10.91, 2.27, 10.65], "O65": [2.31, 8.95, 9.78], "O66": [3.49, 5.1, 2.18], "Si67": [10.14, 1.57, 5.9], "Si68": [10.18, 0.81, 3.57], "Si69": [3.12, 10.66, 1.51], "Si70": [9.83, 4.28, 7.47], "Si71": [10.1, 2.67, 1.21], "Si72": [4.06, 10.4, 3.85], "Si73": [8.49, 4.71, 10.17], "Si74": [4.24, 4.56, 6.29], "Si75": [7.34, 8.14, 6.09], "Si76": [5.95, 3.99, 4.05], "Si77": [0.45, 7.12, 0.78], "Si78": [3.76, 2.05, 8.1], "Si79": [3.02, 5.13, 3.75], "Si80": [7.46, 0.29, 4.84], "Si81": [9.49, 7.61, 9.65], "Si82": [1.08, 3.31, 3.5], "Si83": [1.27, 9.93, 10.63], "Si84": [4.96, 1.43, 6.0], "Si85": [6.85, 9.4, 3.58], "Si86": [3.91, 3.59, 10.72], "Si87": [3.82, 10.33, 7.02], "Si88": [7.53, 2.85, 6.39], "Si89": [4.01, 2.37, 2.79], "Si90": [1.83, 7.37, 9.63], "Si91": [4.12, 6.09, 8.93], "Si92": [8.19, 5.49, 5.26], "Si93": [9.91, 10.19, 8.44], "Si94": [7.82, 0.76, 1.75], "Si95": [9.74, 8.76, 4.12], "Si96": [0.96, 9.08, 2.88], "Si97": [5.79, 8.5, 8.45], "Si98": [8.3, 4.97, 2.28], "Si99": [8.69, 7.56, 1.66], "Si100": [5.88, 3.93, 8.82], "Si101": [3.5, 6.02, 0.91], "Si102": [1.57, 5.78, 7.13], "Si103": [6.31, 3.32, 1.07], "Si104": [1.55, 1.88, 10.25], "Si105": [3.93, 7.98, 2.88], "Si106": [10.0, 7.32, 6.88], "Si107": [7.79, 9.88, 10.4], "Si108": [1.26, 0.34, 7.84], "Si109": [10.73, 6.05, 3.49], "W110": [4.92, 8.69, 10.79]}}, "gap_in_hse06_ev": 4.78, "gap_in_r2scan_ev": 3.81, "levels": [{"charges": "+2/+1", "above_valence_edge_in_hse06_ev": 0.94, "below_conduction_edge_in_hse06_ev": 3.84, "above_valence_edge_in_r2scan_ev": 0.39}, {"charges": "+1/0", "above_valence_edge_in_hse06_ev": 1.99, "below_conduction_edge_in_hse06_ev": 2.78, "above_valence_edge_in_r2scan_ev": 1.48}, {"charges": "0/−1", "above_valence_edge_in_hse06_ev": 2.91, "below_conduction_edge_in_hse06_ev": 1.87, "above_valence_edge_in_r2scan_ev": 1.98}], "vertical_levels": [{"from_charge": "+2", "to_charge": "+1", "above_valence_edge_in_hse06_ev": 1.82, "below_conduction_edge_in_hse06_ev": 2.95}, {"from_charge": "+1", "to_charge": "+2", "above_valence_edge_in_hse06_ev": -0.17, "below_conduction_edge_in_hse06_ev": 4.95, "notes_on_hse06": ["Here it lies within the valence band."]}, {"from_charge": "+1", "to_charge": "0", "above_valence_edge_in_hse06_ev": 2.95, "below_conduction_edge_in_hse06_ev": 1.83}, {"from_charge": "0", "to_charge": "+1", "above_valence_edge_in_hse06_ev": 1.02, "below_conduction_edge_in_hse06_ev": 3.76}, {"from_charge": "0", "to_charge": "−1", "above_valence_edge_in_hse06_ev": 4.29, "below_conduction_edge_in_hse06_ev": 0.49}, {"from_charge": "−1", "to_charge": "0", "above_valence_edge_in_hse06_ev": 0.51, "below_conduction_edge_in_hse06_ev": 4.27}], "u_by_charge_in_hse06_ev": {"+1": 1.05, "0": 0.92}, "states_in_hse06": [{"charge": "+2", "unpaired_electrons": 0, "lowest_of_the_charges_tried_at_fermi_levels": "below 0.94 eV", "formation_energy_in_r2scan_ev": 2.1, "correction_included_in_hse06_ev": 1.49, "bonds_of_the_added_W": "O at 1.86, N at 1.86, N at 1.87, N at 1.88, O at 2.12 Å", "unpaired_electrons_tried_in_either_method": [0, 2], "starts": {"HSE06": 1, "r²SCAN": 15}, "largest_force_ev_per_angstrom": 0.023, "relaxed_positions_of_atoms_that_moved_over_0.15_angstrom": {"N5": [0.22, 7.5, 9.93], "N8": [4.75, 7.47, 9.33], "N35": [4.3, 7.53, 1.28], "N39": [3.71, 0.79, 2.62], "O45": [4.1, 10.2, 0.68], "O65": [2.58, 8.94, 9.96], "Si69": [2.97, 10.83, 1.67], "Si91": [4.09, 5.96, 8.86], "W110": [4.6, 8.86, 10.59]}}, {"charge": "+1", "unpaired_electrons": 1, "carriers": "on or beside the defect", "lowest_of_the_charges_tried_at_fermi_levels": "above 0.94 eV and below 1.99 eV", "formation_energy_in_r2scan_ev": 2.49, "correction_included_in_hse06_ev": 0.47, "bonds_of_the_added_W": "O at 1.86, N at 1.86, N at 1.90, N at 1.96, O at 2.42 Å", "atoms_with_most_spin": [{"atom": "W110", "spin": 0.73}], "unpaired_electrons_tried_in_either_method": [1], "starts": {"HSE06": 1, "r²SCAN": 9}, "largest_force_ev_per_angstrom": 0.034, "relaxed_positions_of_atoms_that_moved_over_0.15_angstrom": {"N8": [4.86, 7.49, 9.36], "N10": [1.86, 6.36, 0.45], "N21": [6.32, 9.51, 9.74], "N35": [4.22, 7.49, 1.32], "N39": [3.69, 0.78, 2.62], "O45": [4.15, 10.22, 0.69], "O65": [2.48, 8.88, 9.96], "Si69": [2.99, 10.8, 1.65], "Si97": [5.87, 8.46, 8.3], "W110": [4.8, 8.9, 10.63]}}, {"charge": "0", "unpaired_electrons": 2, "carriers": "on or beside the defect", "lowest_of_the_charges_tried_at_fermi_levels": "above 1.99 eV and below 2.91 eV", "formation_energy_in_r2scan_ev": 3.97, "bonds_of_the_added_W": "O at 1.86, N at 1.95, N at 1.98, N at 1.99, O at 2.73 Å", "atoms_with_most_spin": [{"atom": "W110", "spin": 1.51}], "other_minima": [{"uncorrected_energy_over_this_in_hse06_ev": 0.25, "unpaired_electrons": 0}], "unpaired_electrons_tried_in_either_method": [0, 2], "starts": {"HSE06": 2, "r²SCAN": 13}, "largest_force_ev_per_angstrom": 0.016, "relaxed_positions_of_atoms_that_moved_over_0.15_angstrom": {"N1": [7.13, 7.76, 7.53], "N8": [4.94, 7.49, 9.41], "N21": [6.4, 9.49, 9.63], "N35": [4.31, 7.37, 1.43], "N39": [3.68, 0.76, 2.63], "O45": [4.18, 10.26, 0.67], "O49": [8.66, 10.74, 9.12], "O65": [2.43, 8.95, 9.88], "Si69": [3.0, 10.79, 1.63], "Si97": [5.89, 8.43, 8.33], "W110": [4.99, 8.9, 10.82]}}, {"charge": "−1", "unpaired_electrons": 1, "carriers": "on or beside the defect", "lowest_of_the_charges_tried_at_fermi_levels": "above 2.91 eV", "formation_energy_in_r2scan_ev": 5.95, "correction_included_in_hse06_ev": -0.04, "bonds_of_the_added_W": "N at 1.80, O at 1.85, N at 1.98, N at 2.02, Si at 2.80, Si at 2.90 Å", "atoms_with_most_spin": [{"atom": "W110", "spin": 0.5}, {"atom": "Si105", "spin": 0.14, "from_the_added_atom_angstrom": 2.9, "bonds": "O at 1.60, N at 1.72, N at 1.88, W at 2.90 Å"}], "unpaired_electrons_tried_in_either_method": [1, 3], "starts": {"HSE06": 1, "r²SCAN": 13}, "largest_force_ev_per_angstrom": 0.013, "relaxed_positions_of_atoms_that_moved_over_0.15_angstrom": {"N8": [4.91, 7.52, 9.52], "N11": [10.39, 5.94, 1.91], "N14": [6.97, 9.54, 5.12], "N17": [0.49, 8.71, 1.2], "N18": [1.17, 4.98, 3.94], "N21": [6.17, 9.6, 9.74], "N24": [2.52, 9.47, 2.96], "N28": [8.69, 8.69, 10.71], "N32": [6.93, 4.31, 2.53], "N35": [6.33, 8.45, 1.53], "N36": [1.69, 0.14, 0.37], "N39": [3.71, 0.73, 2.56], "N41": [7.02, 0.09, 2.99], "N42": [4.9, 9.08, 3.58], "O45": [3.97, 9.97, 0.69], "O49": [8.47, 10.71, 8.85], "O56": [7.76, 10.73, 0.66], "O57": [7.89, 6.33, 1.4], "O66": [3.6, 5.24, 2.22], "Si69": [2.91, 10.72, 1.65], "Si72": [3.9, 10.43, 3.94], "Si77": [0.36, 6.97, 0.83], "Si80": [7.41, 0.24, 4.71], "Si85": [6.67, 9.32, 3.37], "Si95": [9.64, 8.67, 4.05], "Si96": [0.81, 9.04, 2.86], "Si98": [8.64, 5.11, 2.2], "Si99": [7.97, 7.91, 1.44], "Si103": [6.38, 3.46, 1.11], "Si105": [3.71, 8.02, 2.92], "Si107": [7.75, 10.06, 10.16], "W110": [5.1, 8.69, 11.15]}}]}